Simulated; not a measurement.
{"material": "amorphous Ti₆₇Si₁₃Y₁₃Ta₇ oxide", "family": "amorphous high-κ oxides", "design": {"base": "Ti", "second": "Ta", "second_percent": 7, "third": "Si", "third_percent": 13, "fourth": "Y", "fourth_percent": 13, "nitrogen": 0}, "nominal_atomic_percent": {"O": 66.33, "Si": 4.38, "Ta": 2.36, "Ti": 22.56, "Y": 4.38}, "method": "One cell of this glass, which learned potentials quenched from the melt and DFT then relaxed. One cell's values scatter about the glass's. Springs kept the hot anions from pairing. So fast a quench leaves more disorder than a real glass has, and the composition may really crystallise or unmix. VASP then calculated the cells in r²SCAN+rVV10 at one k-point, without spin. A cell counts as relaxed if no force is over 0.15 eV/Å. A learned potential proposes how the ions follow a strain or a field, and directions in which it slides are pinned. That can leave one cell's modulus a fifth too high. The moduli are Voigt's averages, an upper bound. Neighbours are counted within 1.32 times the cation's usual distance to its three nearest anions, and their means are over the cations. The mean bond length averages each kind of bond's median. The formation energy is from the elements' crystals and molecules, whose runs had their own cutoff and k-meshes, with no correction. The electrons' responses are plain r²SCAN's. The spectrum is of independent electrons on a finer mesh, with the empty bands raised by HSE06's shift. Tauc's line is fitted where α is 30,000 to 200,000 per cm, and no gap is given where it ends well below the cells' lowest transitions. The index is at 633 nm, from ε∞ in a finite field, with that spectrum's dispersion.", "check_against_measurements": {"summary": "Against measurements on dense films and bulk glasses of oxides and oxynitrides, this method's mean error, and its root-mean-square error in a change, were: density 1% low and 5% (45 cases); Young's modulus 18% low and 21% (29 cases); index 1% high and 3% (34 cases); dielectric constant κ 3% low and 37% (76 cases); Tauc gap 13% low and 23% (31 cases, and 1 with no value). Over amorphous materials of all sorts, they were 1% high and 2% for 50 bond lengths, and 1% high and 13% for 53 coordination numbers. No formation energy or thermal conductivity was compared.", "properties": {"density": {"bar": "met", "least_change_taken_as_resolved": "12%"}, "Young's modulus": {"bar": "missed, with an error in a change of 21% (23% among films), against a bar of 11% and 64% for predicting no change", "least_change_taken_as_resolved": "26%"}, "refractive index": {"bar": "missed, with an error in a change of 4.1% among films, against a bar of 3.5% and 19% for predicting no change", "least_change_taken_as_resolved": "7%"}, "dielectric constant κ": {"bar": "missed, with an error in a change of 37% (45% among films), against a bar of 15% and 90% for predicting no change", "least_change_taken_as_resolved": "57%"}, "Tauc gap": {"bar": "missed, with an error in a change of 23%, against a bar of 9% and 39% for predicting no change", "least_change_taken_as_resolved": "26%"}, "mean bond length": {"bar": "missed, with an error in a change of 2.7% among films, against a bar of 2% and 22% for predicting no change", "least_change_taken_as_resolved": "4%"}, "mean coordination number": {"bar": "missed, with an error in a change of 13% (15% among films), against a bar of 10% and 69% for predicting no change", "least_change_taken_as_resolved": "17%"}}}, "atoms_in_the_cell": {"O": 65, "Si": 4, "Ta": 2, "Ti": 23, "Y": 4}, "density_g_per_cm3": 4.167, "youngs_modulus_gpa": 110.965, "mean_coordination": 5.424, "mean_bond_length_angstrom": 1.973, "formation_energy_ev_per_atom": -3.302, "bulk_modulus_gpa": 96.57, "shear_modulus_gpa": 42.402, "failures": [], "structure_from_the_learned_potential": {"cubic_cell_side_angstrom": 10.595, "positions_angstrom": {"O": [[5.783, 5.188, 2.096], [4.155, 9.739, 8.739], [2.987, 1.78, 0.59], [9.134, 6.514, 5.323], [4.9, 8.009, 6.895], [6.815, 7.134, 4.246], [2.306, 10.036, 6.853], [6.501, 7.796, 1.186], [8.849, 7.818, 8.899], [0.811, 5.375, 3.738], [4.255, 7.67, 2.262], [0.938, 2.776, 7.486], [0.188, 4.337, 1.406], [2.085, 6.314, 1.595], [3.98, 4.653, 7.833], [3.708, 2.097, 6.967], [7.739, 1.961, 8.967], [7.841, 9.961, 9.837], [8.685, 9.281, 4.063], [0.082, 7.733, 3.001], [7.543, 5.724, 7.49], [2.175, 0.591, 9.027], [9.588, 0.712, 2.191], [0.431, 2.07, 10.448], [3.199, 3.97, 1.907], [4.842, 10.132, 0.69], [0.401, 8.471, 5.822], [6.863, 1.585, 3.35], [8.758, 9.385, 6.857], [6.366, 10.166, 7.63], [5.465, 5.514, 5.825], [8.681, 6.156, 2.129], [10.439, 6.366, 7.686], [3.531, 5.84, 3.824], [0.937, 10.232, 3.299], [2.699, 3.932, 5.316], [8.685, 8.762, 1.424], [0.168, 6.741, 0.108], [4.258, 0.694, 3.032], [7.584, 4.321, 4.56], [0.62, 9.101, 8.661], [9.849, 0.752, 8.367], [5.167, 1.735, 9.478], [10.233, 0.391, 5.345], [7.658, 0.698, 5.684], [1.963, 4.637, 9.986], [2.762, 8.468, 10.424], [2.905, 8.812, 4.512], [5.25, 2.876, 4.71], [1.741, 6.26, 5.79], [6.815, 1.533, 0.881], [6.343, 3.104, 6.861], [1.258, 2.39, 2.684], [4.23, 6.299, 0.073], [6.374, 3.977, 10.178], [2.407, 7.049, 8.421], [8.292, 3.612, 1.423], [8.834, 2.91, 6.521], [6.196, 9.44, 3.171], [9.622, 4.209, 8.996], [7.7, 6.135, 10.198], [9.157, 2.433, 3.904], [5.973, 8.007, 9.302], [0.481, 9.844, 0.555], [1.919, 1.238, 5.046]], "Si": [[5.414, 8.96, 8.059], [6.555, 2.371, 10.055], [2.215, 5.292, 4.583], [8.828, 10.189, 5.414]], "Ta": [[1.62, 3.291, 0.772], [7.215, 2.54, 5.194]], "Ti": [[4.603, 8.176, 0.648], [9.663, 2.674, 8.0], [10.114, 8.193, 7.567], [8.903, 5.842, 8.684], [7.93, 0.169, 8.288], [4.718, 3.707, 6.361], [2.485, 8.84, 8.479], [0.499, 0.39, 9.73], [5.72, 0.374, 2.264], [7.758, 8.2, 10.437], [8.275, 2.034, 2.255], [7.502, 8.235, 2.925], [0.104, 6.949, 4.75], [0.123, 1.391, 3.703], [0.013, 6.071, 1.855], [10.33, 9.481, 2.123], [3.867, 0.693, 10.094], [7.285, 5.777, 5.505], [7.389, 5.143, 1.229], [1.642, 9.796, 5.087], [4.011, 5.642, 1.933], [2.159, 1.383, 6.957], [1.993, 6.653, 10.445]], "Y": [[1.795, 4.925, 7.677], [3.292, 2.451, 3.651], [4.646, 7.562, 4.733], [5.601, 5.684, 8.847]]}}, "structure_relaxed_by_dft": {"cubic_cell_side_angstrom": 10.579, "positions_angstrom": {"O": [[5.766, 5.162, 2.12], [4.143, 9.741, 8.701], [2.976, 1.782, 0.545], [9.111, 6.545, 5.36], [4.911, 7.982, 6.9], [6.787, 7.134, 4.255], [2.283, 10.029, 6.841], [6.486, 7.755, 1.188], [8.825, 7.821, 8.872], [0.777, 5.361, 3.732], [4.242, 7.642, 2.283], [0.93, 2.76, 7.498], [0.165, 4.324, 1.398], [2.066, 6.308, 1.584], [3.978, 4.658, 7.835], [3.701, 2.086, 6.979], [7.76, 1.959, 8.98], [7.835, 9.97, 9.866], [8.7, 9.226, 4.043], [0.1, 7.719, 2.983], [7.544, 5.729, 7.496], [2.162, 0.58, 9.006], [9.552, 0.699, 2.202], [0.404, 2.06, 10.422], [3.197, 3.952, 1.879], [4.84, 10.124, 0.676], [0.408, 8.465, 5.804], [6.848, 1.664, 3.324], [8.737, 9.379, 6.833], [6.38, 10.166, 7.621], [5.46, 5.494, 5.822], [8.641, 6.157, 2.16], [10.437, 6.341, 7.685], [3.501, 5.777, 3.809], [0.951, 10.227, 3.287], [2.633, 3.916, 5.344], [8.702, 8.687, 1.403], [0.145, 6.701, 0.08], [4.262, 0.72, 3.015], [7.602, 4.326, 4.577], [0.617, 9.064, 8.631], [9.847, 0.729, 8.338], [5.172, 1.728, 9.437], [10.21, 0.392, 5.323], [7.619, 0.682, 5.593], [1.943, 4.62, 9.965], [2.763, 8.453, 10.402], [2.921, 8.78, 4.521], [5.249, 2.89, 4.735], [1.74, 6.28, 5.769], [6.799, 1.565, 0.875], [6.34, 3.079, 6.895], [1.272, 2.375, 2.659], [4.23, 6.3, 0.08], [6.354, 3.988, 10.149], [2.414, 7.028, 8.402], [8.288, 3.633, 1.383], [8.815, 2.861, 6.527], [6.26, 9.472, 3.087], [9.593, 4.195, 9.002], [7.689, 6.144, 10.192], [9.163, 2.458, 3.883], [5.966, 8.028, 9.304], [0.477, 9.817, 0.56], [1.922, 1.238, 5.039]], "Si": [[5.417, 8.964, 8.044], [6.545, 2.385, 10.029], [2.176, 5.268, 4.582], [8.805, 10.164, 5.381]], "Ta": [[1.615, 3.271, 0.768], [7.209, 2.542, 5.192]], "Ti": [[4.597, 8.172, 0.671], [9.643, 2.656, 8.023], [10.092, 8.163, 7.527], [8.906, 5.835, 8.696], [7.942, 0.165, 8.307], [4.727, 3.678, 6.403], [2.481, 8.82, 8.455], [0.494, 0.375, 9.722], [5.734, 0.418, 2.241], [7.743, 8.183, 10.414], [8.287, 2.072, 2.248], [7.504, 8.183, 2.899], [0.093, 6.956, 4.728], [0.139, 1.398, 3.715], [10.576, 6.048, 1.84], [10.306, 9.475, 2.134], [3.874, 0.681, 10.057], [7.277, 5.781, 5.52], [7.363, 5.156, 1.234], [1.655, 9.781, 5.065], [4.002, 5.623, 1.923], [2.141, 1.384, 6.964], [1.974, 6.645, 10.419]], "Y": [[1.799, 4.909, 7.657], [3.299, 2.465, 3.666], [4.62, 7.476, 4.756], [5.59, 5.701, 8.841]]}}, "run_times": ["melt and quench on the learned potential PET-MAD-S 1.6 (with VASP's single points, to correct its pressure), 6 runs (98 to 101 atoms): 7,977 to 9,023 s each on 4 vCPUs (AMD EPYC).", "r²SCAN+rVV10 relaxation in VASP, 6 runs (98 to 101 atoms): 485 to 1,483 s each on 16 vCPUs (AMD EPYC, Intel Xeon).", "r²SCAN response to a field in VASP, 4 runs (98 to 101 atoms): 1,050 to 2,161 s each on 16 vCPUs (AMD EPYC, Intel Xeon).", "r²SCAN+rVV10 force constants in VASP, 4 runs (98 to 101 atoms): 631 to 1,044 s each on 16 vCPUs (AMD EPYC, Intel Xeon).", "r²SCAN+rVV10 elastic constants in VASP, 6 runs (98 to 101 atoms): 964 to 1,559 s each on 16 vCPUs (AMD EPYC, Intel Xeon).", "HSE06 levels in VASP, 4 runs (98 to 101 atoms): 218 to 431 s each on 16 vCPUs (AMD EPYC, Intel Xeon).", "r²SCAN optical spectrum in VASP, 4 runs (98 to 101 atoms): 682 to 736 s each on 16 vCPUs (AMD EPYC)."]}